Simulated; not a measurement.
{"formula": "Ba2O", "space_group": "P4/nmm", "property": "relaxed structure and formation energy", "method": {"name": "r²SCAN+rVV10", "program": "dft", "known_error": "On layered crystals in our tests, it missed measured formation enthalpies by 0.08 eV per atom and volumes by 1.9% on average. Its competing phases and elements may have used any of our builds. Put on one zero, their energies agreed within 0.13 meV per atom in nine of ten, but about one magnetic run in fifty ended in another state."}, "notes": ["A learned potential took the relaxation's first steps, and DFT finished it. No distortion of lower symmetry was looked for, except any that an order of spins or orbitals brings, so the crystal may be unstable against one.", "The states at the Fermi level are averaged over about 0.1 eV.", "A label such as Ba1 counts that element's sites, in the structure's order.", "The formation energy is relative to bcc Ba and O₂ molecules.", "Without a U, r²SCAN+rVV10 can turn an insulating oxide or halide with moments into a metal."], "caution": "Some of these results are doubtful; see the notes after them.", "values": {"formation_energy_eV_per_atom": -1.858, "cohesive_energy_eV_per_atom": 4.29, "band_gap_eV": 0.0, "states_at_fermi_level_per_eV_per_atom": 0.25, "unenhanced_sommerfeld_coefficient_mJ_per_K2_per_mol_of_atoms": 0.58, "density_g_per_cm3": 4.09, "volume_Å3_per_atom": 39.37, "magnetic_order": "ferrimagnetic", "kind_of_order_is_decided_in_this_method": true, "net_moment_μB_per_formula_unit": 0.0, "dimensions_of_bonding": 2, "is_polar": false, "nearest_neighbours_Å": {"Ba–O": 2.46}, "neighbours": {"Ba1": "4 O at 2.69 Å [BaO₄, with angles of 95 and 144°]", "Ba2": "1 O at 2.46 Å", "O": "5 Ba (1 at 2.46 and 4 at 2.69 Å) [OBa₅ square pyramid]"}, "shortest_distances_of_other_pairs_Å": {"Ba–Ba": 3.61}, "energy_above_hull_meV_per_atom": null}, "structure": {"origin_choice": 2, "cell": {"a": 5.111, "c": 9.043}, "sites": [["Ba", "2a", 0.75, 0.25, 0], ["Ba", "2c", 0.25, 0.25, 0.3634], ["O", "2c", 0.25, 0.25, 0.0917]], "relaxed_in": "r²SCAN+rVV10", "before_relaxation": {"source": "a calculated one from the Open Quantum Materials Database", "space_group": "P4/nmm", "origin_choice": 2, "cell": {"a": 5.17, "c": 9.193}, "sites": [["Ba", "2a", 0.75, 0.25, 0], ["Ba", "2c", 0.25, 0.25, 0.3592], ["O", "2c", 0.25, 0.25, 0.088]]}}, "notes_on_the_results": {"notes": ["The energy above the hull has no value, since the competing phases weren't searched for spins that no one atom holds, which could lower them too. Nor were the elements, so the formation energy may be too low. Another structure of this formula, one from our own calculations in space group Ibam, lies 30 meV per atom below the crystal's state without spin.", "Through its 4 O, Ba1 shares edges with 4 Ba, and corners with 8 Ba (Ba–O–Ba 108 to 144°). Through its 1 O, Ba2 shares corners with 4 Ba (Ba–O–Ba 108°).", "The strongest bonds, judged by their lengths, form layers, and the shortest contact between those is Ba–Ba at 4.38 Å.", "The spin density's absolute value adds up to 0.83 μB per formula unit, and the moments within atomic spheres, without their signs, to 0.06. Before it's relaxed, this state lies 15.6 meV per atom below the one without spin. DFT often gives a metal weak moments that the real one lacks, so this one's may not be real.", "Its electrons could fill whole bands, but these overlap the next by at least 0.94 eV.", "The Ba–Ba contact of 4.38 Å isn't counted as a bond, but is at most 5% longer than the bonds in Ba metal, so the crystal's bonding may well be three-dimensional after all."]}, "run_times": {"relaxation_and_ground_state": ["The learned potential PET-MAD, first guess at the structure, which DFT may not use (6 atoms): 12 s on 4 vCPUs (Intel Xeon).", "r²SCAN+rVV10 single point, 27 runs: from 5 s (6 atoms, 75 k-points, light settings) to 2.2 min (6 atoms, 384 k-points, spin-polarised) on 4 vCPUs, summing to 15 min.", "r²SCAN+rVV10 relaxation, 3 runs (6 atoms): from 19 s (150 k-points, 6 steps) to 68 s (192 k-points, spin-polarised, 6 steps) on 4 vCPUs (Intel Xeon), summing to 2.3 min.", "r²SCAN+rVV10 relaxation, 2 runs (6 atoms): 5 s (192 k-points, 5 steps) and 10 s (384 k-points, 4 steps) on 16 vCPUs.", "r²SCAN+rVV10 single point with band energies, 4 runs (6 atoms, 392 k-points, spin-polarised): from 28 s (bands at 12 k-points) to 71 s (bands at 30 k-points) on 4 vCPUs (Intel Xeon), summing to 3.1 min.", "Together these used 85 vCPU-minutes."]}}